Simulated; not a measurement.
{"formula": "Cs6AgAu2Br3", "space_group": "C2/m", "property": "Mössbauer parameters", "of": {"nucleus": "197Au"}, "method": {"name": "r²SCAN+rVV10", "program": "dft", "known_error": "Those of linear gold(I) were 11 to 38% too small, and those of square-planar gold(III) up to 1.9 mm/s off, most of all where the measured one is near zero."}, "notes": ["Spin–orbit coupling is left out, which can move the gradients at and beside Au. In our tests it moved some heavy elements' by next to nothing, and Bi's in Bi₂Se₃ by over half.", "The line was fitted to shifts from −1.47 to +2.45 mm/s, so one outside that range may be further off.", "The remaining notes are on the crystal's structure and ground state.", "r²SCAN+rVV10 puts Cu's and Ag's filled d levels too high, so such a compound's gap is typically 0.6 to 1.1 eV too narrow, and can close."], "structure": {"cell": {"a": 8.811, "b": 15.262, "c": 8.948, "beta": 109.17}, "sites": [["Cs", "4i", 0.2562, 0, 0.7484], ["Cs", "8j", 0.2453, 0.33, 0.7464], ["Ag", "2a", 0, 0, 0], ["Au", "4g", 0, 0.3326, 0], ["Br", "2d", 0, 0.5, 0.5], ["Br", "4h", 0, 0.1639, 0.5]], "relaxed_in": "r²SCAN+rVV10", "starting_structure": "a calculated one from the Alexandria database"}, "values": {"sites": {"Au": {"isomer_shift_mm_per_s": null, "quadrupole_splitting_mm_per_s": 0.1, "Vzz_1e21_V_per_m2": 0.99, "asymmetry": 0.02, "Vzz_axis": "at 54° to its shortest bond (to Cs)"}}}, "ground_state": {"method": "r²SCAN+rVV10", "program": "dft", "energy_above_hull_meV_per_atom": 106, "magnetic_order": "none"}, "notes_on_the_results": {"notes": ["The parameters are for atoms at rest. Velocities are for the γ ray of 77.3 keV. The splitting has the sign of eQVzz, for the ground level's tabulated quadrupole moment Q of +547 mb (Stone, IAEA, INDC(NDS)-0833, 2021).", "At Au the isomer shift comes out as +8.67 mm/s.", "By Löwdin's projections in the DFT code, Au's d orbitals hold 9.83 electrons, and dxy + dx²−y² − (dxz + dyz)/2 − dz² is 0.00, with z along the axis of Vzz. These counts move charge from anions to cations, so they compare only between sites with like neighbours, and to about 0.03 electron. A positive imbalance makes Vzz more positive, but uneven p orbitals, which aren't counted, often outweigh it.", "The isomer shift is against a source in Pt, from the density at the nucleus by a straight line that is fitted to the measured shifts of 12 sites. It misses those by nearly a fifth of their range, so the shift isn't given as a value."]}, "run_times": {"this_property": ["r²SCAN+rVV10 single point with electric field gradients (12 atoms, 80 k-points): 70 s on 4 vCPUs (Intel Xeon).", "r²SCAN+rVV10 single point (12 atoms, 80 k-points): 37 s on 16 vCPUs (Intel Xeon).", "Together these used 15 vCPU-minutes."]}}